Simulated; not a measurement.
{"formula": "C35H38O5", "space_group": "P1", "property": "relaxed structure and formation energy", "method": {"name": "r²SCAN+rVV10", "program": "dft", "known_error": "On molecular and organic crystals with hydrogen in our tests, none with a Hubbard U, it put 14 formation energies 0.1 eV per atom below their measured enthalpies, and made volumes 5% too small, on average. Its competing phases and elements may have used any of our builds. Put on one zero, their energies agreed within 0.13 meV per atom in nine of ten, but about one magnetic run in fifty ended in another state."}, "notes": ["The hull is built from a list of measured and predicted phases of these elements, in the same method. Most of those were relaxed by a learned potential and then loosely by DFT, which in a few left the potential's cell as it was.", "The formation energy leaves out zero-point energy, which matters with so much hydrogen.", "The cohesive energy is relative to free atoms, and not to free molecules.", "An organic compound can lie far above the hull and still keep, since its bonds change only over high barriers.", "The groups are judged by their atoms' distances, and leave out bonds to metals.", "A label such as C1 counts that element's sites, in the structure's order.", "The formation energy is relative to graphite, H₂ molecules and O₂ molecules.", "Our list of phases has no other structure of this formula, so none was compared.", "In a crystal of molecules, the gap in r²SCAN+rVV10 was typically 35 to 45% narrower than by G₀W₀ in our tests."], "values": {"formation_energy_eV_per_atom": -0.164, "energy_above_hull_meV_per_atom": 156, "cohesive_energy_eV_per_atom": 4.94, "band_gap_eV": 4.06, "gap_is_direct": false, "least_direct_gap_eV": 4.08, "density_g_per_cm3": 1.36, "volume_Å3_per_atom": 8.44, "magnetic_order": "none", "covalent_groups_of_non_metals_per_formula_unit": {"C28H26O4": 1, "C7H12O": 1}, "dimensions_of_bonding": 0, "is_polar": true, "nearest_neighbours_Å": {"H–O": 0.97, "C–H": 1.08, "C–O": 1.23, "C–C": 1.39}, "neighbours": {"C1 and C10": "1 O at 1.42 Å and 3 C at 1.53 to 1.56 Å", "C2": "3 H at 1.09 Å and 1 C at 1.53 Å", "C3 and C8": "1 H at 1.09 Å, 1 O at 1.42 Å and 2 C at 1.54 to 1.56 Å", "C4": "1 H at 1.10 Å and 3 C at 1.53 Å", "C5, C9, C30 and C33": "2 H at 1.09 to 1.10 Å (107 to 108° apart) and 2 C at 1.49 to 1.54 Å (C–C–C 110 to 112°)", "C6, C13, C17 and C31": "3 C at 1.39 to 1.54 Å", "C7, C11, C12, C14, C15, C16, C18, C19, C20, C21, C22, C23, C24, C25, C26, C27, C28, C29, C32 and C35": "1 H at 1.08 to 1.09 Å and 2 C at 1.39 to 1.40 Å (C–C–C 119 to 121°)", "C34": "1 O at 1.23 Å and 2 C at 1.49 and 1.50 Å", "H1, H3, H4, H5, H6, H8, H9, H10, H11, H12, H13, H14, H15, H16, H17, H18, H19, H20, H21, H22, H23, H24, H25, H26, H27, H28, H29, H30, H31, H33, H34, H36, H37 and H38": "1 C at 1.08 to 1.10 Å", "H2": "1 O at 0.98 Å, facing 1 O at 1.73 Å (O–H···O 160°)", "H7 and H35": "1 O at 0.97 Å, facing 1 O at 1.90 to 2.00 Å (O–H···O 148 to 171°)", "H32": "1 O at 0.97 Å, facing 1 O at 2.06 Å (O–H···O 115°)", "O1, O2, O3 and O4": "1 H at 0.97 to 0.98 Å and 1 C at 1.42 Å", "O5": "1 C at 1.23 Å"}, "lowest_mixture_of_other_formulas": [{"formula": "CH4", "space_group": "I-43m", "share_of_atoms": 0.449, "formation_energy_eV_per_atom": -0.258, "structure_is_from": "the Materials Project"}, {"formula": "C", "share_of_atoms": 0.359}, {"formula": "H2O", "space_group": "R-3", "share_of_atoms": 0.192, "formation_energy_eV_per_atom": -1.067, "structure_is_from": "the Materials Project"}], "energy_above_that_mixture_meV_per_atom": 156}, "structure": {"cell": {"a": 8.031, "b": 9.713, "c": 9.805, "alpha": 79.74, "beta": 69.76, "gamma": 66.63}, "sites": [["C", "1a", 0, 0, 0], ["C", "1a", 0.0024, 0.144, 0.4316], ["C", "1a", 0.0701, 0.9386, 0.846], ["C", "1a", 0.0975, 0.2502, 0.4376], ["C", "1a", 0.1305, 0.3587, 0.1777], ["C", "1a", 0.1695, 0.9479, 0.0595], ["C", "1a", 0.1825, 0.8425, 0.1761], ["C", "1a", 0.1608, 0.7661, 0.8432], ["C", "1a", 0.2352, 0.2733, 0.2901], ["C", "1a", 0.2894, 0.7135, 0.6887], ["C", "1a", 0.3412, 0.7906, 0.2251], ["C", "1a", 0.3181, 1.0015, -0.0055], ["C", "1a", 0.3684, 0.542, 0.6901], ["C", "1a", 0.3735, 0.4686, 0.5779], ["C", "1a", 0.4404, 0.4547, 0.8009], ["C", "1a", 0.451, 0.3125, 0.5756], ["C", "1a", 0.4546, 0.7714, 0.6351], ["C", "1a", 0.4887, 0.8441, 0.1593], ["C", "1a", 0.4756, 0.9507, 0.0443], ["C", "1a", 0.4701, 0.8689, 0.5123], ["C", "1a", 0.5184, 0.299, 0.7986], ["C", "1a", 0.5243, 0.227, 0.6857], ["C", "1a", 0.595, 0.7254, 0.7041], ["C", "1a", 0.6259, 0.9143, 0.4563], ["C", "1a", 0.681, 0.401, 0.1096], ["C", "1a", 0.7507, 0.7704, 0.6487], ["C", "1a", 0.7561, 0.2449, 0.1085], ["C", "1a", 0.768, 0.8637, 0.5232], ["C", "1a", 0.7621, 0.4863, -0.003], ["C", "1a", 0.8452, 0.4949, 0.3852], ["C", "1a", 0.9121, 0.1714, 0.9935], ["C", "1a", 0.916, 0.4141, 0.8812], ["C", "1a", 0.9518, 0.4026, 0.4946], ["C", "1a", 0.978, 0.5033, 0.2361], ["C", "1a", 0.9885, 0.2585, 0.8788], ["H", "1a", 0.0243, 0.4672, 0.5164], ["H", "1a", 0.0098, 0.6543, 0.98], ["H", "1a", 0.0679, 0.8013, 0.2316], ["H", "1a", 0.0612, 0.2909, 0.1567], ["H", "1a", 0.1088, 0.0374, 0.387], ["H", "1a", 0.1069, 0.2067, 0.7857], ["H", "1a", 0.0786, 0.8624, 0.6263], ["H", "1a", 0.1807, 0.1985, 0.5139], ["H", "1a", 0.1752, 0.9855, 0.7747], ["H", "1a", 0.2271, 0.3806, 0.0739], ["H", "1a", 0.2468, 0.7241, 0.9176], ["H", "1a", 0.3136, 0.3377, 0.3033], ["H", "1a", 0.3458, 0.7122, 0.3185], ["H", "1a", 0.3108, 0.0858, 0.9059], ["H", "1a", 0.3145, 0.5346, 0.4928], ["H", "1a", 0.3406, 0.1656, 0.2469], ["H", "1a", 0.3627, 0.905, 0.4576], ["H", "1a", 0.4371, 0.5065, 0.8914], ["H", "1a", 0.4552, 0.2569, 0.4871], ["H", "1a", 0.577, 0.2346, 0.8845], ["H", "1a", 0.6114, 0.8046, 0.1984], ["H", "1a", 0.5864, 0.1057, 0.6825], ["H", "1a", 0.5873, 0.9965, -0.0036], ["H", "1a", 0.5594, 0.4565, 0.1997], ["H", "1a", 0.5876, 0.65, 0.7997], ["H", "1a", 0.6392, 0.9854, 0.3575], ["H", "1a", 0.6938, 0.179, 0.1971], ["H", "1a", 0.7058, 0.6077, -0.0005], ["H", "1a", 0.755, 0.4389, 0.3758], ["H", "1a", 0.753, 0.6079, 0.4207], ["H", "1a", 0.8608, 0.7301, 0.7017], ["H", "1a", 0.8471, 0.9213, 0.8333], ["H", "1a", 0.8477, 0.3886, 0.5976], ["H", "1a", 0.8913, 0.8964, 0.4778], ["H", "1a", 0.9025, 0.8424, 0.1107], ["H", "1a", 0.9162, 0.1221, 0.5405], ["H", "1a", 0.9086, 0.1899, 0.3629], ["H", "1a", 0.9813, 0.4788, 0.7928], ["O", "1a", 0.0129, 0.7077, 0.8852], ["O", "1a", 0.1773, 0.7667, 0.5922], ["O", "1a", 0.8527, 0.95, 0.0922], ["O", "1a", 0.9169, 0.9876, 0.7856], ["O", "1a", 0.9636, 0.6237, 0.166]], "relaxed_in": "r²SCAN+rVV10", "before_relaxation": {"source": "a measured one from the Crystallography Open Database", "space_group": "P1", "cell": {"a": 8.181, "b": 9.952, "c": 10.163, "alpha": 79.3, "beta": 68.81, "gamma": 65.82}, "sites": [["C", "1a", 0, 0, 0], ["C", "1a", 0.0012, 0.1426, 0.4339], ["C", "1a", 0.0777, 0.9372, 0.8504], ["C", "1a", 0.0974, 0.2443, 0.4411], ["C", "1a", 0.1421, 0.3452, 0.1896], ["C", "1a", 0.1583, 0.9431, 0.0669], ["C", "1a", 0.1589, 0.8437, 0.1815], ["C", "1a", 0.1638, 0.7685, 0.8492], ["C", "1a", 0.2366, 0.2626, 0.3009], ["C", "1a", 0.289, 0.713, 0.6997], ["C", "1a", 0.3107, 0.7863, 0.2356], ["C", "1a", 0.3139, 0.9855, 0.0082], ["C", "1a", 0.3648, 0.5423, 0.7033], ["C", "1a", 0.3709, 0.4717, 0.5954], ["C", "1a", 0.4338, 0.4556, 0.8111], ["C", "1a", 0.4456, 0.3171, 0.5926], ["C", "1a", 0.4547, 0.7673, 0.6441], ["C", "1a", 0.4625, 0.8303, 0.1742], ["C", "1a", 0.4645, 0.93, 0.0598], ["C", "1a", 0.4726, 0.8586, 0.5217], ["C", "1a", 0.5084, 0.3017, 0.8085], ["C", "1a", 0.5152, 0.234, 0.7013], ["C", "1a", 0.5901, 0.7248, 0.71], ["C", "1a", 0.6275, 0.903, 0.4685], ["C", "1a", 0.684, 0.395, 0.111], ["C", "1a", 0.7433, 0.7703, 0.6562], ["C", "1a", 0.7604, 0.2419, 0.1067], ["C", "1a", 0.7635, 0.8575, 0.5341], ["C", "1a", 0.7678, 0.4768, 0.0001], ["C", "1a", 0.8538, 0.4862, 0.3871], ["C", "1a", 0.9132, 0.1687, 0.9952], ["C", "1a", 0.9197, 0.4065, 0.8883], ["C", "1a", 0.9529, 0.3951, 0.4944], ["C", "1a", 0.987, 0.4906, 0.243], ["C", "1a", 0.9923, 0.2533, 0.8865], ["H", "1a", 0.0175, 0.4497, 0.5154], ["H", "1a", 0.0246, 0.6559, 0.9674], ["H", "1a", 0.0545, 0.8135, 0.2245], ["H", "1a", 0.088, 0.2841, 0.1655], ["H", "1a", 0.0975, 0.0455, 0.4037], ["H", "1a", 0.0982, 0.2055, 0.8093], ["H", "1a", 0.131, 0.856, 0.6034], ["H", "1a", 0.1688, 0.1973, 0.51], ["H", "1a", 0.1798, 0.9741, 0.7912], ["H", "1a", 0.2376, 0.3634, 0.1028], ["H", "1a", 0.2415, 0.7292, 0.9144], ["H", "1a", 0.3075, 0.3168, 0.3135], ["H", "1a", 0.3092, 0.7176, 0.3141], ["H", "1a", 0.3159, 0.0549, 0.9302], ["H", "1a", 0.3236, 0.5288, 0.5218], ["H", "1a", 0.3285, 0.164, 0.2671], ["H", "1a", 0.3805, 0.8904, 0.4749], ["H", "1a", 0.4299, 0.5016, 0.8866], ["H", "1a", 0.4488, 0.2697, 0.5182], ["H", "1a", 0.5546, 0.2441, 0.8824], ["H", "1a", 0.5655, 0.792, 0.2107], ["H", "1a", 0.5677, 0.1295, 0.7], ["H", "1a", 0.5691, 0.96, 0.0169], ["H", "1a", 0.5771, 0.443, 0.1876], ["H", "1a", 0.5791, 0.6633, 0.7937], ["H", "1a", 0.6388, 0.9656, 0.3857], ["H", "1a", 0.7059, 0.1858, 0.1828], ["H", "1a", 0.7195, 0.5812, 0.0022], ["H", "1a", 0.7647, 0.4442, 0.3838], ["H", "1a", 0.7792, 0.5882, 0.419], ["H", "1a", 0.8338, 0.741, 0.7043], ["H", "1a", 0.8555, 0.9506, 0.8236], ["H", "1a", 0.8571, 0.3814, 0.5834], ["H", "1a", 0.8697, 0.8859, 0.4955], ["H", "1a", 0.8713, 0.8665, 0.0698], ["H", "1a", 0.9135, 0.1321, 0.5274], ["H", "1a", 0.9314, 0.1855, 0.366], ["H", "1a", 0.975, 0.4623, 0.8124], ["O", "1a", 0.0121, 0.7162, 0.8986], ["O", "1a", 0.1771, 0.7634, 0.6074], ["O", "1a", 0.8444, 0.9542, 0.0857], ["O", "1a", 0.9328, 0.9927, 0.7855], ["O", "1a", 0.9686, 0.6054, 0.1685]]}}, "measured": ["Measured at 173 K: a = 8.181 Å, b = 9.952 Å, c = 10.163 Å, α = 79.30°, β = 68.81° and γ = 65.82° (Chem.Commun., 2014; COD 7115860). The relaxed volume is 6.4% smaller. In the measured cell, the relaxed fractional coordinates put every atom but H within 0.24 Å of its measured place, and every H within 0.60 Å. A measured place of H is often rough, above all where it was found with X-rays, which hardly see H and put it too near the atom that it is bonded to."], "notes_on_the_results": {"notes": ["DFT reaches this structure both by itself and after a learned potential has taken the relaxation's first steps. No distortion of lower symmetry was looked for, except any that an order of spins or orbitals brings, so the crystal may be unstable against one.", "Its volume ends 6% smaller than in the measured structure from which it began. The calculation leaves out thermal and zero-point expansion.", "The strongest bonds, judged by their lengths, form separate C₂₈H₂₆O₄ and C₇H₁₂O groups, and the shortest contact between those is H–O at 1.73 Å. Between atoms other than H it is O–O at 2.67 Å.", "No moments survive from a start with parallel spins.", "The band gap is indirect, from a point near k = (0.08, 0.41, 0.35) to the zone-boundary point k = (0.5, 0.5, 0). The least direct gap lies at the zone-boundary point k = (0.5, 0.5, 0.5). Here k is in the reciprocal axes of the conventional cell."]}, "run_times": {"relaxation_and_ground_state": ["The learned potential PET-MAD, first guess at the structure, which DFT may not use (78 atoms): 98 s on 4 vCPUs (AMD EPYC).", "r²SCAN+rVV10 single point, 2 runs (78 atoms, 18 k-points, spin-polarised): 44 to 50 s each on 16 vCPUs (Intel Xeon).", "r²SCAN+rVV10 relaxation, 4 runs (78 atoms): from 25 s (18 k-points, 2 steps) to 2.3 min (18 k-points, 17 steps) on 16 vCPUs, summing to 4.4 min.", "r²SCAN+rVV10 single point with band energies, 3 runs (78 atoms, 18 k-points): from 33 s (bands at 68 k-points) to 66 s (bands at 70 k-points) on 16 vCPUs, summing to 2.6 min.", "Together these used 2.4 vCPU-hours."]}}